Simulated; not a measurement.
{"formula": "Ru2TiSi", "space_group": "Fm-3m", "property": "relaxed structure and ground state", "method": {"name": "PBE", "program": "dft", "in_general": "The crystal is relaxed with density functional theory in a plane-wave PAW code, using PBE, a GGA functional, with spin. DFT starts from a learned potential's guess (PET-MAD or PET-OMat) where that lies near the starting structure, and from the starting structure too where the guess goes far. A few collinear magnetic orders are tried wherever a moment survives, and the relaxation keeps the starting symmetry unless such an order lowers it. All this is at 0 K, for perfectly ordered crystals, without zero-point energy, spin–orbit coupling, a Hubbard U or long-range dispersion forces."}, "values": {"volume_Å3_per_atom": 13.48, "density_g_per_cm3": 8.56, "formation_energy_eV_per_atom": -0.872, "band_gap_eV": 0.0, "magnetic_order": "none"}, "structure": {"cell": {"a": 5.997}, "sites": [["Ru", "8c", 0.25, 0.25, 0.25], ["Ti", "4a", 0, 0, 0], ["Si", "4b", 0.5, 0.5, 0.5]], "relaxed_in": "PBE", "starting_structure": "a calculated one from the Materials Cloud three-dimensional crystals database, as copied in the data set Massive Atomic Diversity", "before_relaxation": {"space_group": "Fm-3m", "cell": {"a": 5.933}, "sites": [["Ru", "8c", 0.25, 0.25, 0.25], ["Ti", "4a", 0, 0, 0], ["Si", "4b", 0.5, 0.5, 0.5]]}}, "notes_on_the_results": {"notes": ["Relaxed Ru₂TiSi: space group Fm-3m, 4 atoms in the primitive cell, 13.48 Å³ per atom, 8.56 g/cm³", "Neighbours: Ru has 4 Si at 2.60 Å, 4 Ti at 2.60 Å and 6 Ru at 3.00 Å. Ti has 8 Ru at 2.60 Å and 6 Si at 3.00 Å. Si has 8 Ru at 2.60 Å and 6 Ti at 3.00 Å.", "Formation energy: −0.872 eV per atom, from hcp Ru (space group P6_3/mmc), hcp Ti (space group P6_3/mmc) and Si (space group Fd-3m).", "Magnetism: no moments. No lower state came from starting with parallel spins.", "Band gap (PBE): none, as the valence and conduction bands overlap, by at least 0.08 eV. The density of states at the Fermi level, averaged over about 0.1 eV, is 0.02 per eV per atom."]}, "run_times": {"this_calculation": ["The learned potential PET-MAD, first guess at the structure, which DFT may not use (4 atoms): 12 s on 4 vCPUs (Intel Xeon).", "PBE single point, 4 runs (4 atoms): from 2 s (6×6×6 k-mesh, spin-polarised) to 3 s (9×9×9 k-mesh, spin-polarised, light settings) on 4 vCPUs (AMD EPYC), summing to 9 s.", "PBE relaxation, 2 runs (4 atoms): 3 s (9×9×9 k-mesh, 5 steps) and 5 s (16×16×16 k-mesh, 4 steps) on 4 vCPUs (AMD EPYC).", "PBE single point with band energies, 3 runs (4 atoms, 9×9×9 k-mesh): from 3 s (bands at 145 k-points) to 5 s (bands at 413 k-points) on 4 vCPUs (AMD EPYC), summing to 11 s.", "Together these used 2.7 vCPU-minutes."]}}